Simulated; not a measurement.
{"formula": "NaPu4Br10", "space_group": "I4/m", "property": "relaxed structure and formation energy", "method": {"name": "r²SCAN+rVV10", "program": "dft", "known_error": "On compounds of Pa to Cm in our tests, with or without rVV10, it missed over 50 measured formation enthalpies by 0.07 to 0.08 eV per atom and 147 volumes by 2.2% on average."}, "notes": ["A learned potential took the relaxation's first steps, and DFT finished it. No distortion of lower symmetry was looked for, except any that an order of spins or orbitals brings, so the crystal may be unstable against one.", "The values with spin–orbit coupling rest on a further run, with no atom moved and the spins started along c. All the others leave it out. With Pa to Cm we haven't tested the coupling's effect on the formation energy against measurement, and it can differ much between functionals and between programs.", "The hull is built from a list of measured and predicted phases of these elements, in the same method. Most of those were relaxed by a learned potential and then loosely by DFT, which in a few left the potential's cell as it was.", "In our tests the cohesive energies of Th to Cm missed by up to 1 eV per atom.", "The density takes Pu's mass number as 244.", "The states at the Fermi level are averaged over about 0.1 eV.", "A label such as Br1 counts that element's sites, in the structure's order.", "The formation energy is relative to bcc Na, distorted δ-Pu (not its usual form, antiferromagnetic in r²SCAN+rVV10, unlike the real metal) and solid Br₂.", "Our list of phases has no other structure of this formula, so none was compared.", "A partly filled 5f shell has several states in r²SCAN, and a calculation can end in one that is up to 0.1 eV per atom above the lowest, with another gap and another ranking of the magnetic orders. In our tests, r²SCAN's volumes for metals with moments on plutonium ran from 6% too small to 10% too large. In our tests, r²SCAN put plutonium's dihalides, Pu₂Cl₅ and Pu₂Br₅ 50 to 150 meV per atom below mixtures of the metal and the trihalide. That is doubtful, since a study of the phase diagram of Pu and PuCl₃ found no lower chloride (Los Alamos report LADC-5728).", "The moments on plutonium are the spins alone, without the orbital moment, which opposes the spin and is usually as large or larger. The real moments on plutonium, and their order, may be quite different, and in many such metals they vanish. With five 5f electrons plutonium's real moment is about 1 μB at most, and with six it is zero, so a larger spin here doesn't mean a larger real moment.", "Plutonium has no stable isotope, so this crystal is radioactive.", "Without a U, r²SCAN+rVV10 can turn an insulating oxide or halide with moments into a metal.", "r²SCAN+rVV10 can give a metal moments that are too large, or that the real one lacks, and can choose the wrong order."], "structure": {"cell": {"a": 11.366, "c": 7.195}, "sites": [["Na", "2a", 0, 0, 0], ["Pu", "8h", 0.2032, 0.3981, 0], ["Br", "4d", 0, 0.5, 0.25], ["Br", "16i", 0.0995, 0.202, 0.2509]], "relaxed_in": "r²SCAN+rVV10", "before_relaxation": {"source": "a calculated one from the Alexandria database", "space_group": "I4/m", "cell": {"a": 11.454, "c": 7.244}, "sites": [["Na", "2a", 0, 0, 0], ["Pu", "8h", 0.2032, 0.398, 0], ["Br", "4d", 0, 0.5, 0.25], ["Br", "16i", 0.0998, 0.2034, 0.2525]]}}, "values": {"formation_energy_eV_per_atom": -1.87, "energy_above_hull_meV_per_atom": 4, "cohesive_energy_eV_per_atom": 3.92, "band_gap_eV": 0.0, "states_at_fermi_level_per_eV_per_atom": 0.95, "unenhanced_sommerfeld_coefficient_mJ_per_K2_per_mol_of_atoms": 2.24, "density_g_per_cm3": 6.43, "volume_Å3_per_atom": 30.98, "magnetic_order": "ferromagnetic", "kind_of_order_is_decided_in_this_method": true, "net_moment_μB_per_formula_unit": 23.0, "formation_energy_with_spin_orbit_eV_per_atom": -1.787, "band_gap_with_spin_orbit_eV": 0.0, "states_at_fermi_level_with_spin_orbit_per_eV_per_atom": 0.94, "dimensions_of_bonding": 3, "is_polar": false, "nearest_neighbours_Å": {"Pu–Br": 3.09, "Na–Br": 3.13}, "neighbours": {"Na": "8 Br at 3.13 Å [NaBr₈ cube]", "Pu": "8 Br (2 at 3.09, 4 at 3.10 and 2 at 3.15 Å) [PuBr₈ cube]", "Br1": "4 Pu at 3.15 Å", "Br2": "3 Pu (1 at 3.09 and 2 at 3.10 Å) and 1 Na at 3.13 Å"}, "lowest_mixture_of_other_formulas": [{"formula": "Pu3Br7", "space_group": "P6_3mc", "share_of_atoms": 0.857, "formation_energy_eV_per_atom": -1.907, "structure_is_from": "Alexandria"}, {"formula": "NaBr", "space_group": "Fm-3m", "share_of_atoms": 0.133, "formation_energy_eV_per_atom": -1.8, "structure_is_from": "the Materials Project"}, {"formula": "Pu", "share_of_atoms": 0.009}], "energy_above_that_mixture_meV_per_atom": 4}, "notes_on_the_results": {"notes": ["Through its 8 Br, Na shares edges with 12 Pu. Through its 8 Br, Pu shares edges with 3 Na and 9 Pu.", "Its Fermi level lies less than 0.1 eV below a gap of about 0.4 eV, with 1 hole between them for every 15 atoms. DFT can miss strong correlation in the 5f bands of plutonium, so the real states at the Fermi level may be quite different."]}, "run_times": {"relaxation_and_ground_state": ["The learned potential PET-OMat, first guess at the structure, which DFT may not use (15 atoms): 10 s on 4 vCPUs (AMD EPYC).", "r²SCAN+rVV10 single point (15 atoms, 24 k-points, spin-polarised): 3.3 min on 4 vCPUs (Intel Xeon).", "r²SCAN+rVV10 single point, 14 runs (spin-polarised): from 12 s (15 atoms, 45 k-points, light settings) to 10 min (60 atoms, 64 k-points) on 16 vCPUs, summing to 26 min.", "r²SCAN+rVV10 single point (30 atoms, 128 k-points, spin-polarised): 17 min on 32 vCPUs (Intel Xeon).", "r²SCAN+rVV10 relaxation (15 atoms, 96 k-points, spin-polarised, 4 steps): 60 s on 16 vCPUs (AMD EPYC).", "r²SCAN+rVV10 single point with band energies, 3 runs (15 atoms, 256 k-points, spin-polarised): from 52 s (bands at 36 k-points) to 4.0 min (bands at 91 k-points) on 16 vCPUs, summing to 7.8 min.", "r²SCAN+rVV10 single point with density of states (15 atoms, 45 k-points, 360-point k-mesh for the density of states, spin-polarised): 69 s on 16 vCPUs (Intel Xeon).", "r²SCAN+rVV10+SOC single point with density of states (15 atoms, 45 k-points, 360-point k-mesh for the density of states): 14 min on 16 vCPUs (Intel Xeon).", "Together these used 23 vCPU-hours."]}}